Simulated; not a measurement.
{"formula": "Ba2ZnMoO6", "space_group": "Fm-3m", "property": "band gap", "method": {"name": "HSE06, without phonons or spin–orbit coupling, but for the values that name the coupling", "program": "dft", "known_error": "In our tests on 25 oxides of early transition metals to which it gave 2 to 4 eV, HSE06 missed the measured gap, mostly an edge of absorption, by 0.4 eV on average, and was usually too wide."}, "values": {"band_gap_eV": 3.62, "gap_type": "indirect", "valence_top_at": "Γ", "conduction_bottom_at": "X", "least_direct_gap_eV": 3.68, "least_direct_gap_at": "X", "band_gap_with_spin_orbit_eV": 3.6}, "structure": {"cell": {"a": 8.111}, "sites": [["Ba", "8c", 0.25, 0.25, 0.25], ["Zn", "4a", 0, 0, 0], ["Mo", "4b", 0.5, 0.5, 0.5], ["O", "24e", 0.2626, 0, 0]], "relaxed_in": "r²SCAN", "starting_structure": "a calculated one from the Materials Cloud three-dimensional crystals database, as copied in the data set Massive Atomic Diversity"}, "ground_state": {"method": "r²SCAN", "program": "dft", "energy_above_hull_meV_per_atom": 0, "band_gap_eV": 2.58, "magnetic_order": "none"}, "notes_on_the_results": {"notes": ["The gap with spin–orbit coupling is HSE06's, less the 0.02 eV that the coupling takes from the gap in r²SCAN on this structure."]}, "run_times": {"this_property": ["HSE06 single point with band energies (10 atoms, 4×4×4 k-mesh, bands at 2 k-points): 27 s on 16 vCPUs (AMD EPYC).", "r²SCAN+SOC single point with band energies (10 atoms, 4×4×4 k-mesh, with a search for the band edges): 23 s on 16 vCPUs (AMD EPYC).", "Together these used 13 vCPU-minutes.", "Of these, the runs added for a study of the band edges with spin–orbit coupling used 6.1 vCPU-minutes."]}}